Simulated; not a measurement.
{"material": "amorphous Ti₈₃Bi₁₇ oxide", "nominal_atomic_percent": {"Bi": 5.83, "O": 65.69, "Ti": 28.47}, "how_its_cells_were_made": "The learned potential PET-MAD-S 1.6 cooled 6 melts of about 102 atoms (starting temperature 2900 to 3400 K) at 64 to 75 K/ps, with its pressure corrected to DFT's, to 45% of their starting temperature, and then to 300 K in a few ps. VASP, in r²SCAN+rVV10 without spin, then relaxed each glass's atoms and volume at 0 K. Springs kept the hot anions from pairing. So fast a quench leaves more disorder than a real glass has, and the composition may really crystallise or unmix.", "cell": "Number 1 of 6. One cell's values scatter about the glass's.", "atoms_in_the_cell": {"Bi": 6, "O": 65, "Ti": 28}, "structure": {"method": "A learned potential's quench, last relaxed in r²SCAN+rVV10 by our DFT code.", "cubic_cell_side_angstrom": 10.574, "positions_angstrom": {"Bi": [[8.77, 9.7, 2.27], [9.67, 8.83, 9.45], [5.38, 3.88, 5.73], [3.99, 0.35, 9.21], [5.7, 7.17, 9.72], [4.64, 5.71, 2.37]], "O": [[3.85, 3.44, 10.04], [3.76, 4.75, 6.91], [2.14, 5.29, 10.08], [9.91, 7.47, 6.92], [5.71, 2.76, 7.63], [10.24, 0.11, 8.45], [2.14, 3.6, 5.12], [3.62, 6.88, 8.84], [9.99, 3.06, 8.84], [7.85, 9.15, 4.25], [0.21, 3.92, 0.56], [3.92, 5.85, 4.57], [7.84, 9.91, 10.56], [4.04, 7.23, 0.74], [6.05, 1.7, 0.18], [2.3, 0.73, 7.76], [1.32, 7.19, 1.27], [7.2, 4.72, 6.85], [1.88, 3.3, 7.95], [1.12, 7.96, 8.91], [7.26, 7.31, 7.86], [7.81, 1.19, 8.39], [5.97, 10.47, 5.97], [8.37, 9.53, 6.95], [10.4, 8.7, 3.61], [0.72, 9.15, 5.91], [9.79, 4.72, 6.04], [3.73, 1.9, 3.35], [5.62, 0.22, 2.96], [1.34, 5.69, 7.23], [6.31, 5.51, 0.78], [9.46, 5.35, 8.42], [5.08, 7.82, 3.27], [0.12, 9.75, 0.55], [8.29, 3.81, 4.14], [6.29, 2.09, 4.53], [8.31, 7.0, 5.24], [8.29, 2.36, 6.35], [8.65, 1.46, 2.79], [9.64, 6.11, 2.85], [2.79, 7.37, 6.21], [9.29, 1.66, 0.32], [3.64, 0.82, 0.87], [3.58, 9.77, 4.92], [8.83, 6.21, 0.14], [4.02, 1.87, 5.91], [5.39, 9.29, 8.41], [0.99, 1.71, 1.99], [7.52, 3.59, 9.69], [5.34, 5.1, 9.14], [0.22, 2.03, 6.77], [1.01, 5.88, 4.39], [1.67, 1.76, 10.22], [2.72, 9.45, 10.23], [6.7, 5.77, 3.37], [1.65, 1.08, 4.73], [2.54, 3.92, 2.09], [5.29, 3.44, 1.75], [5.7, 7.86, 5.69], [1.92, 10.08, 2.57], [8.52, 4.04, 1.45], [9.31, 0.41, 5.13], [2.32, 7.95, 3.75], [7.64, 7.76, 2.12], [0.14, 3.42, 3.43]], "Ti": [[8.08, 2.08, 4.46], [4.96, 0.66, 4.69], [1.71, 0.09, 0.94], [2.5, 7.47, 10.39], [7.73, 1.08, 10.19], [2.46, 5.44, 5.61], [3.99, 7.89, 4.8], [5.72, 3.74, 10.57], [0.17, 4.14, 7.48], [3.5, 4.96, 8.73], [6.83, 7.56, 3.95], [7.99, 5.9, 1.77], [9.2, 0.81, 6.87], [1.97, 2.57, 3.39], [9.8, 2.61, 1.81], [8.39, 6.17, 7.01], [4.91, 1.52, 1.91], [7.38, 3.09, 7.87], [9.25, 4.46, 10.19], [2.08, 3.64, 0.39], [6.47, 9.03, 6.98], [1.17, 7.62, 7.14], [0.77, 1.62, 8.66], [2.25, 2.0, 6.32], [9.33, 8.73, 5.45], [1.74, 9.75, 4.36], [0.78, 7.18, 2.99], [9.86, 4.82, 4.19]]}}, "density": {"method": "The volume that VASP's r²SCAN+rVV10 gave after the learned potential's quench.", "known_error": "It was 4% from the measured density (root mean square) in 45 oxide glasses and dense films.", "g_per_cm3": 5.1}, "thermal_conductivity": {"method": "Calculated by the harmonic theory of Allen and Feldman, in r²SCAN+rVV10 without spin, by our plane-wave PAW DFT code. That relaxed the cell's atoms again at its volume, to 0.003 eV/Å, and found its force constants by perturbation theory, at 500 eV and Γ. They were interpolated to 4×4×4 wavevectors, with the long-ranged forces of the Born charges. A mode's diffusivity sums its couplings to the others by the heat flux, and we gave that sum's delta function a Gaussian's standard deviation of 1.2 meV, which is four spacings of the lower half of the modes. The modes have Bose–Einstein statistics, and the structure is frozen at every temperature. Anharmonicity, the long free paths of sound waves, any electrons' heat and a film's interfaces are left out.", "known_error": "It usually reads low, and it failed its check on films. For about 55 bulk oxide glasses at room temperature, it gave a median 0.8 of the measured value, and 0.65 to 1.1 for eight in ten. About a quarter of those were measured as diffusivities, which we multiplied by our own heat capacities. For 19 oxide and nitride films the median was 0.8 too, but that range was 0.5 to 1.6, and it predicted the changes between one laboratory's films no better than assuming none. In–Zn and In–Ga–Zn oxides read 0.45 to 0.75, and no oxide of Hf or Zr could be checked. Other temperatures are nearly unchecked, and the cold values can be much lower still, as Si₃N₄'s was at 100 K.", "at_300_k_w_per_m_k": 1.03, "along_x_y_and_z_at_300_k_w_per_m_k": [1.01, 0.939, 1.14], "by_temperature_w_per_m_k": {"100 K": 0.429, "150 K": 0.659, "200 K": 0.828, "250 K": 0.946, "300 K": 1.03, "400 K": 1.13, "500 K": 1.19, "600 K": 1.23}}, "dielectric_response": {"method": "Perturbation theory in r²SCAN+rVV10 by our DFT code, on a shifted 2×2×2 mesh, with the ions' part from the harmonic modes at Γ. One soft mode can dominate that part in a cell.", "known_error": "These weren't themselves checked against measurements. In 356 oxide cells both constants were a median 2% above those of a method in VASP, whose static constant erred by about 25% against measured oxides. That one was 1.6 to 1.8 times too high for five of nine films with much La or Zr, and only 0.4 to 0.6 of the four highest measured constants, those of Nb₂O₅, SrTa₂O₆, LaLuO₃ and a bismuth borate.", "electronic_dielectric_constant": 5.79, "static_dielectric_constant": 34.5, "mean_born_charges_e": {"Bi": 4.74, "O": -2.73, "Ti": 5.32}}, "run_times": ["r²SCAN+rVV10 relaxation, perturbation theory with a field and Allen–Feldman sums in our DFT code (99 atoms): 385 s on 16 vCPUs (AMD EPYC)."]}